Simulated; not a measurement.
{"title": "On α-AlF₃(01-12) at its sixfold site, one Al atom takes 2 SCH₃ in exchange for the surface's halide", "sort": "ligand exchange", "process": "A model of a step in thermal atomic layer etching. Materials and reagents are varied systematically, so this pair needn't be a known or workable etch.", "surface": "α-AlF₃(01-12) at its sixfold site. The reacting atom is one of the top Al atoms, chosen for its bonds to F. It starts with 6 F as neighbours, of which 1 F is terminal.", "notation": "Each energy is that of its equation's right side less the left, so it's negative where energy is released. What isn't in square brackets is a gas.", "series": [{"series": "On fluorides and fluorinated surfaces, a metal atom takes 2 SCH₃ in exchange for the surface's halide", "what_changes": "the surface", "here": "α-AlF₃(01-12) at its sixfold site"}, {"series": "On surfaces of AlF₃, a metal atom takes 2 SCH₃ in exchange for the surface's halide", "what_changes": "the face or the site", "here": "α-AlF₃(01-12) at its sixfold site"}, {"series": "On α-AlF₃(01-12) at its sixfold site, one Al atom takes 2 of an anionic ligand in exchange for the surface's halide", "what_changes": "the ligand", "here": "SCH₃"}, {"series": "On α-AlF₃(01-12) at its sixfold site, one Al atom takes one SCH₃ after another", "what_changes": "their number", "here": 2}], "method": {"slab": "The slab was cut from the crystal, at r²SCAN+rVV10's lattice, as a stoichiometric and nonpolar one whose ending the learned potential PET-MAD chose. Both its sides were relaxed in r²SCAN+rVV10 before its lowest atoms were held. For this record DFT relaxed all but the 56 held atoms of the slab's 192 (Al₄₈F₁₄₄), in a periodic cell of 13.87 by 13.87 Å at 88° (1.92 nm²) that is 30 Å high.", "dft": "Plane-wave PAW DFT in our DFT code, with a cutoff of 570 eV (around which the plane waves fade out), the Γ point alone, Gaussian smearing of 0.02 eV and a dipole correction. Each gas is one molecule in a box, at the same cutoff. Structures were converged on r²SCAN+rVV10's own forces, to 0.03 eV/Å unless a doubt says otherwise, by our optimiser, in which a learned potential only chooses the next point. Each energy is then a single point with a search for lower electronic states, magnetic ones included. The values in HSE06-D3(BJ), rev-vdW-DF2, RPBE and ωB97M-V are such single points on r²SCAN+rVV10's structures, and not those methods' own minima or saddles. RPBE has no dispersion term, so can put a state that dispersion binds, as it does a large adsorbed molecule, far too high.", "search": "Each changed surface was searched with the potential PET-MAD-S 1.6, learned from r²SCAN without spin, with D3(BJ) added, in 144 to 480 relaxations from random starts, short hot dynamics, ligands placed anew and hops of anions. Only forms in which every ligand is whole and bonded to the reacting atom, and no other metal atom has moved by over 1.6 Å, were counted. Those counts include a deeper search, from new starts and with more moves of anions, for the surface with 2 SCH₃ on its Al atom and 2 F fewer and the surface without its Al atom and 3 F. For the surface without its Al atom and 3 F, with its other metal atoms free to change sites, DFT also relaxed a form that was found from another start. The vacancy was also searched without the limit on moves. More starts were then made from these states' forms and their relatives' (with other ligands, or more or fewer, on this slab or a like one), and most were first relaxed and ranked with a second learned potential. Such a start led DFT to the given form of [the surface without its Al atom and 3 F, with its other metal atoms free to change sites]. This record's counts and times leave out that ranking, and the starts that weren't kept. Molecules' shapes and spins were searched with the learned potential OrbMol-v2. DFT relaxed the lowest one or few of each, and its own lowest is given. A lower form may exist.", "crystal": "The bulk crystal is AlF₃ in the space group R-3c, relaxed in r²SCAN+rVV10, with a 5×5×5 mesh of k-points."}, "known_errors": ["This sort missed our check against the temperatures at which chlorosilanes and TiCl₄ begin to etch fluoride powders, which tests only an order. Over 17 cases, the energy of an atom's whole removal from one flat face in r²SCAN+rVV10 put 28 of 38 like pairs (74%) in the measured order, where the mark was 75% and chance gives 50%. Those cases rest on seven slabs, and no other ligand or sort of surface was tested.", "A search with twice the effort and another seed led DFT to a form of one of the changed surfaces over 0.1 eV lower in 11 of 46 repeated cases (by up to 1.33 eV). Those repeats were made without any deeper search. On halides, slabs with 1.5 to 2.1 times the atoms changed 12 cases' energies by 0.076 eV on average (2.1% of their mean size), and by at most 0.22. VASP, on the same structures and where it found the same total moments, changed 26 cases' energies by 0.035 eV on average (1.3% of their mean size), and by at most 0.18. A finer k-mesh changed 24 cases' energies by 0.007 eV on average (0.2% of their mean size), and by at most 0.08.", "With two or more ligands on the atom, one search alone can miss a far lower form. ", "Molecules and crystals passed our check of the changes between like cases, against measured or tabulated enthalpies, which include the vibrations that these energies lack. r²SCAN+rVV10's mean errors, with their shares of the enthalpies' mean size, were 0.17 eV (5%) for 19 sublimations of halides, 0.10 eV (9%) for 13 gaseous dimers and adducts, 0.31 eV (33%) for 9 gas reactions that each exchange two to four F for Cl (half of it from InF₃ alone) and 0.33 eV (35%) for 4 reactions that form gaseous acetylacetonates. In the first two groups its values mostly lie above the enthalpies. On r²SCAN+rVV10's structures the four shares were 4, 8, 50 and 52% in HSE06-D3(BJ); 11, 10, 39 and 46% in rev-vdW-DF2; 43, 42, 41 and 53% in RPBE; 4, 5, 35 and 24% in ωB97M-V.", "Energies are electronic ones, extrapolated to no smearing, with no zero-point, thermal or entropy terms and no spin–orbit coupling. They hold for this slab and coverage, and the slab's size wasn't varied for this case.", "These are differences between minima. No barrier was calculated, nor any decomposition of the ligands, and each gas is the one written molecule, though some would condense or form larger ones."], "values": [{"quantity": "energy to take up the last ligand from its acid", "definition": "[the surface with 1 SCH₃ on its Al atom and 1 F fewer] + CH₃SH → [the surface with 2 SCH₃ on its Al atom and 2 F fewer] + HF", "eV": {"r²SCAN+rVV10": 0.72, "HSE06-D3(BJ)": 0.51, "rev-vdW-DF2": 0.7, "RPBE": 1.19, "ωB97M-V": 0.69}, "agreement": "The 4 methods with dispersion agree on the sign, and span 0.21 eV, or 29% of r²SCAN+rVV10's value. RPBE, without dispersion, has the same sign as r²SCAN+rVV10."}, {"quantity": "energy for the atom to leave with its ligands", "definition": "[the surface with 2 SCH₃ on its Al atom and 2 F fewer] → [the surface without its Al atom and 3 F] + AlF(SCH₃)₂", "eV": {"r²SCAN+rVV10": 5.74, "HSE06-D3(BJ)": 5.43, "rev-vdW-DF2": 4.83, "RPBE": 2.47, "ωB97M-V": 5.58}, "agreement": "The 4 methods with dispersion agree on the sign, and span 0.91 eV, or 16% of r²SCAN+rVV10's value. RPBE, without dispersion, has the same sign as r²SCAN+rVV10."}, {"quantity": "energy for the atom to leave as its plain halide", "definition": "[the starting surface] → [the surface without its Al atom and 3 F] + AlF₃", "eV": {"r²SCAN+rVV10": 5.76, "HSE06-D3(BJ)": 5.3, "rev-vdW-DF2": 4.82, "RPBE": 3.32, "ωB97M-V": 5.52}, "agreement": "The 4 methods with dispersion agree on the sign, and span 0.94 eV, or 16% of r²SCAN+rVV10's value. RPBE, without dispersion, has the same sign as r²SCAN+rVV10."}, {"quantity": "energy of the whole removal from this site", "definition": "[the starting surface] + 2 CH₃SH → [the surface without its Al atom and 3 F] + AlF(SCH₃)₂ + 2 HF", "eV": {"r²SCAN+rVV10": 7.25, "HSE06-D3(BJ)": 6.6, "rev-vdW-DF2": 6.27, "RPBE": 4.76, "ωB97M-V": 7.04}, "agreement": "The 4 methods with dispersion agree on the sign, and span 0.98 eV, or 14% of r²SCAN+rVV10's value. RPBE, without dispersion, has the same sign as r²SCAN+rVV10."}, {"quantity": "energy of the vacancy's healing", "definition": "[the surface without its Al atom and 3 F] → [the surface without its Al atom and 3 F, with its other metal atoms free to change sites]", "eV": {"r²SCAN+rVV10": -0.78, "HSE06-D3(BJ)": -0.61, "rev-vdW-DF2": -0.77, "RPBE": -0.86, "ωB97M-V": -0.8}, "agreement": "The 4 methods with dispersion agree on the sign, and span 0.19 eV, or 24% of r²SCAN+rVV10's value. RPBE, without dispersion, has the same sign as r²SCAN+rVV10."}, {"quantity": "energy of the whole removal from the bulk crystal", "definition": "[one Al atom's share of the bulk crystal] + 2 CH₃SH → AlF(SCH₃)₂ + 2 HF", "eV": {"r²SCAN+rVV10": 4.92, "HSE06-D3(BJ)": 4.43, "rev-vdW-DF2": 4.29, "RPBE": 3.25, "ωB97M-V": 4.77}, "agreement": "The 4 methods with dispersion agree on the sign, and span 0.63 eV, or 13% of r²SCAN+rVV10's value. RPBE, without dispersion, has the same sign as r²SCAN+rVV10."}], "notes": ["The energies of leaving and removal are to the vacancy at the atom's own site. Adding the energy of healing gives them once its neighbours have moved."], "states": {"about": "All of these are r²SCAN+rVV10's, unless a key names another method. An atom's number is its place in the cell, and a bonded neighbour is any atom within about 1.3 times the sum of the covalent radii. A slab's gap and edges are those of the whole thin slab at its k-points, surface states and underside included, so they aren't the material's own. Where a molecule has no bound empty level, its LUMO is a state of its box. The dipole is the whole cell's, and is positive where its positive end is on top. Numbers differ from state to state. Positions are those of the reacting atom, its ligands and their bonded neighbours, or of the atoms around a vacancy, with the vacuum along +z.", "each": [{"state": "the starting surface", "formula": "Al₄₈F₁₄₄", "bonded_neighbours_Å": {"Al18": "F178 1.66, F65 1.84, F117 1.84, F105 1.85, F104 1.86, F61 1.90"}, "bonds_that_tie_it_to_the_surface_Å": {"Al18": [1.84, 1.84, 1.85, 1.86, 1.9]}, "bader_charges_e": {"Al18": 2.66}, "gap_eV": {"r²SCAN+rVV10": 6.76, "HSE06-D3(BJ)": 8.2}, "band_edges_from_the_vacuum_eV": {"r²SCAN+rVV10": {"highest_filled": -10.18, "lowest_empty": -3.42}, "HSE06-D3(BJ)": {"highest_filled": -11.37, "lowest_empty": -3.17}}, "dipole_e_Å": 0.0, "positions_Å": "Al18 10.82 0.39 14.92; F61 11.07 0.01 13.07; F65 12.62 0.09 15.10; F104 11.20 2.14 14.41; F105 9.06 0.62 14.42; F117 10.52 -1.41 15.13; F178 10.53 0.81 16.50"}, {"state": "the surface with 1 SCH₃ on its Al atom and 1 F fewer", "formula": "Al₄₈CH₃SF₁₄₃", "other_starts_relaxed_by_dft_lie_higher_by_eV": [0.0, 0.21, 0.21], "bonded_neighbours_Å": {"Al18": "F65 1.82, F104 1.82, F177 1.84, F61 1.87, F117 1.89, S192 2.39"}, "bonds_that_tie_it_to_the_surface_Å": {"Al18": [1.82, 1.82, 1.84, 1.87, 1.89]}, "ligands'_bonds_to_metal_atoms_Å": ["SCH₃: S192–Al16 2.50, S192–Al18 2.39"], "rise_from_its_starting_place_Å": -0.12, "bader_charges_e": {"Al18": 2.61, "S192": -0.81, "sum over the ligands": -0.7}, "gap_eV": {"r²SCAN+rVV10": 4.74, "HSE06-D3(BJ)": 5.59}, "dipole_e_Å": 0.61}, {"state": "the surface with 2 SCH₃ on its Al atom and 2 F fewer", "formula": "Al₄₈C₂H₆S₂F₁₄₂", "other_starts_relaxed_by_dft_lie_higher_by_eV": [0.04, 0.13], "bonded_neighbours_Å": {"Al18": "F176 1.81, F115 1.84, F102 1.87, F103 1.90, S191 2.37, S196 2.39"}, "bonds_that_tie_it_to_the_surface_Å": {"Al18": [1.81, 1.84, 1.87, 1.9]}, "ligands'_bonds_to_metal_atoms_Å": ["SCH₃: S191–Al17 2.46, S191–Al18 2.37", "SCH₃: S196–Al18 2.39, S196–Al47 2.31"], "rise_from_its_starting_place_Å": -0.06, "bader_charges_e": {"Al18": 2.56, "S191": -0.83, "S196": -0.84, "sum over the ligands": -1.43}, "gap_eV": {"r²SCAN+rVV10": 4.94, "HSE06-D3(BJ)": 5.8}, "band_edges_from_the_vacuum_eV": {"r²SCAN+rVV10": {"highest_filled": -7.56, "lowest_empty": -2.62}, "HSE06-D3(BJ)": {"highest_filled": -8.16, "lowest_empty": -2.36}}, "dipole_e_Å": 0.89, "positions_Å": "Al17 7.45 0.43 14.67; Al18 10.55 0.41 14.86; Al47 14.29 0.41 14.64; F102 11.12 2.17 14.66; F103 11.18 0.04 13.10; F115 10.36 -1.42 14.96; F176 9.07 0.85 13.92; S191 8.97 0.62 16.60; C192 9.18 -0.84 17.67; H193 10.24 -1.02 17.82; H194 8.71 -0.61 18.63; H195 8.69 -1.71 17.24; S196 12.55 0.03 16.12; C197 12.56 1.41 17.31; H198 11.63 1.34 17.88; H199 12.64 2.38 16.83; H200 13.40 1.26 17.98"}, {"state": "CH₃SH", "formula": "CH₄S", "bonded_neighbours_Å": {"H1": "S2 1.34"}, "bader_charges_e": {"H1": -0.06, "S2": 0.02}}, {"state": "HF", "formula": "HF", "bonded_neighbours_Å": {"H1": "F2 0.92"}, "bader_charges_e": {"H1": 0.72, "F2": -0.72}}, {"state": "the surface without its Al atom and 3 F", "formula": "Al₄₇F₁₄₁", "other_starts_relaxed_by_dft_lie_higher_by_eV": [0.15, 0.2, 0.44], "bonded_neighbours_Å": {"F102": "Al17 1.64", "F60": "Al3 1.68", "F101": "Al16 1.64", "F114": "Al28 1.64", "F64": "Al46 1.64", "Al28": "F114 1.64, F96 1.77, F78 1.77, F134 1.78, F180 1.89", "Al16": "F101 1.64, F174 1.75, F99 1.76, F98 1.80, F100 1.91", "Al35": "F90 1.72, F100 1.73, F103 1.73, F145 1.81, F176 1.81"}, "gap_eV": {"r²SCAN+rVV10": 6.41, "HSE06-D3(BJ)": 7.8}, "dipole_e_Å": 0.45, "positions_Å": "Al16 10.98 3.91 14.67; Al28 10.68 -3.07 14.68; Al35 7.49 3.81 14.68; F60 11.13 -0.07 12.99; F64 13.54 -0.17 16.00; F101 11.34 2.49 15.40; F102 8.86 0.47 15.27; F114 10.93 -2.30 16.10"}, {"state": "AlF(SCH₃)₂", "formula": "AlC₂H₆S₂F", "other_starts_relaxed_by_dft_lie_higher_by_eV": [0.1], "bonded_neighbours_Å": {"Al1": "F2 1.65, S8 2.16, S3 2.16"}, "bader_charges_e": {"Al1": 2.39, "F2": -0.88, "S3": -0.82, "S8": -0.81}, "homo_lumo_gap_eV": {"r²SCAN+rVV10": 5.05, "HSE06-D3(BJ)": 5.56}, "positions_Å": "Al1 7.76 8.14 7.01; F2 7.81 6.64 6.34; S3 9.14 8.60 8.60; C4 10.05 7.01 8.75; H5 9.95 6.66 9.78; H6 9.67 6.26 8.07; H7 11.10 7.20 8.54; S8 6.32 9.58 6.31; C9 6.74 10.99 7.41; H10 7.74 11.35 7.21; H11 6.64 10.71 8.46; H12 6.02 11.78 7.18"}, {"state": "AlF₃", "formula": "AlF₃", "bonded_neighbours_Å": {"Al1": "F4 1.63, F3 1.63, F2 1.63"}, "bader_charges_e": {"Al1": 2.6, "F4": -0.87}}, {"state": "the surface without its Al atom and 3 F, with its other metal atoms free to change sites", "formula": "Al₄₇F₁₄₁", "other_starts_relaxed_by_dft_lie_higher_by_eV": [0.31, 0.48, 0.61, 0.78, 0.84], "bonded_neighbours_Å": {"F64": "Al46 1.63", "Al46": "F64 1.63, F144 1.77, F167 1.80, F103 1.81, F60 1.89", "F103": "Al16 1.78, Al46 1.81", "F60": "Al3 1.78, Al46 1.89", "F115": "Al28 1.64", "Al47": "F173 1.66, F157 1.76, F78 1.77, F164 1.79, F169 1.84", "Al17": "F149 1.77, F105 1.78, F104 1.82, F143 1.90, F136 1.93, F150 1.97", "Al34": "F177 1.63, F175 1.81, F162 1.82, F180 1.83, F149 1.84"}, "gap_eV": {"r²SCAN+rVV10": 6.68, "HSE06-D3(BJ)": 8.1}, "dipole_e_Å": 0.27}]}, "run_times": ["r²SCAN+rVV10 relaxation in our DFT code, with the learned potential PET-MAD choosing the steps, 18 runs (188 to 200 atoms): 61 to 338 s each on 16 vCPUs (AMD EPYC, AMD EPYC 9755, Intel Xeon).", "r²SCAN+rVV10 single point in our DFT code, with a search for lower electronic states, 18 runs (188 to 200 atoms): 74 to 393 s each on 16 vCPUs (AMD EPYC, AMD EPYC 9755, Intel Xeon, Intel Xeon 6975P-C, Intel Xeon Platinum 8488C).", "search for low forms with the learned potential PET-MAD and D3(BJ), 7 runs (188 to 200 atoms): 3,061 to 6,324 s each on 16 vCPUs (AMD EPYC).", "search for low forms with the learned potential PET-MAD and D3(BJ) (192 atoms): 3,108 s on 32 vCPUs (Intel Xeon).", "rev-vdW-DF2 single point in our DFT code, with a search for lower electronic states, 5 runs (188 to 200 atoms): 55 to 153 s each on 16 vCPUs (AMD EPYC, AMD EPYC 9755, Intel Xeon).", "RPBE single point in our DFT code, with a search for lower electronic states, 5 runs (188 to 200 atoms): 40 to 361 s each on 16 vCPUs (AMD EPYC, AMD EPYC 9755, Intel Xeon).", "HSE06-D3(BJ) single point in our DFT code, with a search for lower electronic states (192 atoms): 16 s on one H200.", "ωB97M-V single point in our DFT code, with a search for lower electronic states (192 atoms): 45 s on one H200.", "HSE06-D3(BJ) single point in our DFT code, with a search for lower electronic states, 4 runs (188 to 200 atoms): 20 to 27 s each on one H100.", "ωB97M-V single point in our DFT code, with a search for lower electronic states, 4 runs (188 to 200 atoms): 45 to 59 s each on one H100.", "search for a molecule's low forms with the learned potential OrbMol-v2, 4 runs (2 to 12 atoms): 11 to 30 s each on 8 vCPUs (AMD EPYC).", "r²SCAN+rVV10 relaxation of a molecule in our DFT code, with the learned potential OrbMol-v2 choosing the steps, 5 runs (2 to 12 atoms): 12 to 58 s each on 16 vCPUs (AMD EPYC).", "r²SCAN+rVV10 single point of a molecule in our DFT code, with a search for lower electronic states, 5 runs (2 to 12 atoms): 29 to 83 s each on 8 vCPUs (AMD EPYC).", "rev-vdW-DF2 single point of a molecule in our DFT code, with a search for lower electronic states, 4 runs (2 to 12 atoms): 18 to 55 s each on 8 vCPUs (AMD EPYC).", "RPBE single point of a molecule in our DFT code, with a search for lower electronic states, 4 runs (2 to 12 atoms): 9 to 35 s each on 8 vCPUs (AMD EPYC).", "HSE06-D3(BJ) single point of a molecule in our DFT code, with a search for lower electronic states, 3 runs (2 to 6 atoms): 19 to 25 s each on 8 vCPUs (AMD EPYC).", "ωB97M-V single point of a molecule in our DFT code, with a search for lower electronic states, 3 runs (2 to 6 atoms): 63 to 85 s each on 8 vCPUs (AMD EPYC).", "HSE06-D3(BJ) single point of a molecule in our DFT code, with a search for lower electronic states (12 atoms): 43 s on 16 vCPUs (Intel Xeon).", "ωB97M-V single point of a molecule in our DFT code, with a search for lower electronic states (12 atoms): 174 s on 16 vCPUs (AMD EPYC).", "r²SCAN+rVV10 single point of the bulk crystal in our DFT code, with a search for lower electronic states (8 atoms): 4 s on 16 vCPUs (AMD EPYC).", "rev-vdW-DF2 single point of the bulk crystal in our DFT code, with a search for lower electronic states (8 atoms): 4 s on 16 vCPUs (AMD EPYC).", "RPBE single point of the bulk crystal in our DFT code, with a search for lower electronic states (8 atoms): 3 s on 16 vCPUs (AMD EPYC).", "HSE06-D3(BJ) single point of the bulk crystal in our DFT code, with a search for lower electronic states (8 atoms): 42 s on 16 vCPUs (AMD EPYC).", "ωB97M-V single point of the bulk crystal in our DFT code, with a search for lower electronic states (8 atoms): 23 s on one H200."]}